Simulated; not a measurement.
{"formula": "Ca2PdO4", "space_group": "Pbam", "property": "point defect", "of": {"defect": "interstitial O"}, "method": {"name": "r²SCAN supercell at one k-point, searched from several starting structures in PBEsol, corrected for its size, and set against HSE06's band edges", "program": "VASP 6.6.1, with our DFT code for the band edges and the permittivity, and pydefect 0.10.1 for the correction"}, "notes": ["Charges from 0 to −2 were calculated, in a supercell of 84 atoms whose images lie 11.0 Å apart. There, at one mean-value k-point, away from Γ, VASP relaxed ten defect structures with PBEsol, and then, with r²SCAN, the best at each charge that the defect held. A relaxation stops, often at its first step in the second functional, once it is predicted to gain under 4 meV more in the first or 8 meV in the second, and that gain is counted. One that runs out of steps may have up to 50 meV left. The size correction (after Kumagai and Oba) uses a static permittivity of 11.3 to 13.7 by axis.", "Each charge's spin was chosen at a k-point that splits degenerate levels, and in PBEsol unless another came close there, so a higher one may be the true one. Only its likeliest places were calculated, so a lower one may have been missed. Only the nearest neighbours are listed, so longer bonds may be left out. In such a compound of Pd, HSE06's gap may be too wide as well as too narrow, and the levels' depths err with it. The edges' error also passes into the formation energies of charged states, and of those with a shallow or localised carrier."], "caution": "Some of these results are doubtful; see the notes after them.", "structure": {"cell": {"a": 5.756, "b": 9.422, "c": 3.204}, "sites": [["Ca", "4g", 0.0825, 0.3151, 0], ["Pd", "2b", 0, 0, 0.5], ["O", "4g", 0.213, 0.0488, 0], ["O", "4h", 0.1334, 0.8029, 0.5]], "relaxed_in": "r²SCAN", "starting_structure": "a calculated one from the Open Quantum Materials Database"}, "values": {"host_band_gap_eV": 2.44, "stable_charges": [0, -1], "further_charges_may_be_stable": true, "transition_levels": [{"charges": "0/-1", "above_valence_band_eV": 1.84, "below_conduction_band_eV": 0.6}], "formation_energy_with_fermi_level_at_valence_band_top_eV": {"0": 1.19, "-1": 3.03}, "formation_energy_with_fermi_level_in_mid_gap_eV": 1.19, "growth_for_these_energies": {"chemical_potentials_from_elements_at_0_K_eV": {"O": -0.58}, "in_equilibrium_with": ["solid Ca₄PdO₆ from the Materials Project", "solid CaPd₃O₄ from the Materials Project"]}, "unpaired_electrons": {"0": 0, "-1": 1}, "capture_of_a_carrier": {"charge_before": -1, "captures": "hole", "zero_phonon_line_eV": 1.84, "relaxation_energy_eV": 1.52, "mean_phonon_energy_meV": null, "huang_rhys_factor": null, "classical_barrier_to_nonradiative_capture_eV": null, "emission_peak_if_radiative_eV": null, "emission_width_at_300_K_eV": null}}, "ground_state": {"method": "r²SCAN", "program": "our DFT code", "energy_above_hull_meV_per_atom": 0, "magnetic_order": "none"}, "notes_on_the_results": {"notes": ["Aligned by the mean electrostatic potential, HSE06's valence-band top lies 0.99 eV below r²SCAN's, and its conduction-band bottom 0.42 eV above r²SCAN's, whose gap is 1.03 eV with the supercell's settings. Unless it is said below, a deep level stays put while those edges move, so its depth changes by that edge's shift.", "It isn't clear whether one of its orbitals shifts with a band edge from r²SCAN to HSE06, which leaves its level (−1/−2) unsettled.", "At a charge of −2, it has 4 Ca at 2.26 Å and 4 O at 2.48 Å. At a charge of −1, with one unpaired electron and 77% of the atoms' spin on one O, it has 4 Ca at 2.33 Å and 4 O at 2.47 Å. At a charge of 0, it has 1 O at 1.45 Å, and one O atom has moved 0.9 Å away from it.", "By these energies the crystal can't form from O₂ at 1000 K and 1 bar (−1.10 eV for O), so the growth that needs the least of that gas is taken, whether or not it is the best. From its element at 0 K, whatever else that would form, it costs 0.58 eV less.", "At a charge of −1 the defect can capture a hole from the valence-band top, which frees 1.84 eV. The atoms then rearrange, by 9.4 amu^½ Å in mass-weighted distance, and give 1.52 eV to phonons, so the emission peaks at 0.32 eV. Of that relaxation, 0.12 eV is the correction for the cell's size, mostly for the ions' polarisation beyond it. The motion and its forces are only those within the cell. An atom moves by 1.5 Å or more, so that distance is too long if a like site lies nearer. By the forces that set off that motion, the phonons' mean energy is 8 meV, and so the Huang–Rhys factor is 182. That makes the band 0.27 eV wide at half its height in the cold, and 0.66 eV at 300 K. The two states' parabolas cross 0.02 eV up, which is the classical barrier to capture without light. Any error in HSE06's gap passes into these energies. One pair of parabolas doesn't describe so long a move, so the phonons' energy, the Huang–Rhys factor and the barrier can't be trusted. By these energies so much of what the capture frees goes to phonons that it would hardly give light, so its peak and width are only for information. In our tests in GaN, this method's emission peaks were 0.15 to 0.9 eV too low.", "This method has missed carriers that trap themselves on low-spin Co in its oxides, so it may miss one on Pd here, and a level near a band edge may in truth be deeper. No run was made at a positive charge, since the search stops where PBEsol shows no level of the defect's own for more holes, so such a state isn't ruled out.", "At a charge of −2, but for the move of the conduction-band bottom to HSE06's, electrons are bound hardly more deeply than in the perfect crystal, if at all, and may lie on the host. So that charge isn't counted. Whether a charge more negative than −1 is stable isn't known, since that turns on an energy that this method can't give.", "These numbers aren't settled, and are only for information. With the Fermi level at the valence-band top, the formation energy came out at 5.28 eV at a charge of −2. Counted from the valence-band top, the runs put the level (−1/−2) at 2.25 eV.", "The remaining notes are on the crystal's structure and ground state.", "In our tests on compounds of Rh, Ir, Pd, Pt or Au with oxygen or a halogen, so narrow a gap in r²SCAN was typically 45 to 65% narrower than HSE06's, which may itself be too wide."], "on_the_method": {"known_error": "This sort of defect wasn't checked systematically, but donors' levels deeper than 0.1 eV were 0.4 eV from measured ones on average, and anion vacancies' 0.6 eV; formation energies were 0.5 eV off for Schottky and Frenkel pairs, nearly all in halides, and a like calculation of neutral oxygen vacancies was 0.8 eV off."}}, "run_times": {"this_property": ["Our DFT code, r²SCAN single point (14 atoms, 60 k-points): 8 s on 4 vCPUs (AMD EPYC).", "Our DFT code, HSE06 single point with band energies (14 atoms, 135 k-points, bands at 3 k-points): 88 s on 16 vCPUs (AMD EPYC).", "Our DFT code, r²SCAN single point with band energies (14 atoms, 135 k-points, bands at 4 k-points): 10 s on 4 vCPUs (AMD EPYC).", "Our DFT code, r²SCAN DFPT Γ-point phonons, permittivity and Born charges with their ground state (14 atoms, 120 k-points, further k-points of its own for the field's response): 54 s on 16 vCPUs (AMD EPYC).", "pydefect, finite-size charge corrections, 14 runs: 2 to 3 s each on 4 vCPUs, summing to 33 s.", "Its runs, timed or not, include those on the perfect crystal, and any on an element, but not those behind its hull of competing phases."]}}